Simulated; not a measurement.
{"formula": "PdAu2Zn6", "space_group": "C2/m", "property": "relaxed structure and formation energy", "method": {"name": "r²SCAN", "program": "dft", "known_error": "On alloys and other crystals with few anions or none in our tests, it missed measured formation enthalpies by 0.05 eV per atom and volumes by 1.5% on average. Its competing phases and elements may have used any of our builds. Put on one zero, their energies agreed within 0.13 meV per atom in nine of ten, but about one magnetic run in fifty ended in another state."}, "notes": ["A learned potential took the relaxation's first steps, and DFT finished it. No distortion of lower symmetry was looked for, except any that an order of spins or orbitals brings, so the crystal may be unstable against one.", "The values with spin–orbit coupling rest on a further run, with no atom moved. All the others leave it out.", "The hull is built from a list of measured and predicted phases of these elements, in the same method. Most of those were relaxed by a learned potential and then loosely by DFT, which in a few left the potential's cell as it was.", "In our tests the cohesive energies of 22 transition metals missed by 0.4 eV per atom on average, and a compound carries its elements' errors in proportion.", "The states at the Fermi level are averaged over about 0.1 eV.", "A label such as Zn1 counts that element's sites, in the structure's order.", "The formation energy is relative to fcc Pd (ferromagnetic in r²SCAN, unlike the real metal; the moments lower that metal by about 10 meV per Pd atom), fcc Au and hcp Zn.", "Our list of phases has no other structure of this formula, so none was compared."], "values": {"formation_energy_eV_per_atom": -0.276, "energy_above_hull_meV_per_atom": 8, "cohesive_energy_eV_per_atom": 2.47, "band_gap_eV": 0.0, "states_at_fermi_level_per_eV_per_atom": 0.19, "unenhanced_sommerfeld_coefficient_mJ_per_K2_per_mol_of_atoms": 0.46, "density_g_per_cm3": 11.2, "volume_Å3_per_atom": 14.7, "magnetic_order": "none", "formation_energy_with_spin_orbit_eV_per_atom": -0.283, "band_gap_with_spin_orbit_eV": 0.0, "states_at_fermi_level_with_spin_orbit_per_eV_per_atom": 0.19, "dimensions_of_bonding": 3, "is_polar": false, "nearest_neighbours_Å": {"Pd–Zn": 2.63, "Zn–Zn": 2.63, "Au–Zn": 2.65}, "neighbours": {"Pd": "12 Zn at 2.63 to 2.80 Å [cuboctahedron]", "Au": "9 Zn at 2.65 to 3.04 Å and 3 Au (1 at 2.89 and 2 at 2.91 Å) [cuboctahedron]", "Zn1": "6 Zn (2 at 2.72, 2 at 2.73 and 2 at 2.88 Å), 5 Au (2 at 2.72, 1 at 2.75 and 2 at 2.81 Å) and 1 Pd at 2.78 Å [cuboctahedron]", "Zn2": "8 Zn at 2.63 to 2.79 Å, 1 Au at 2.71 Å and 3 Pd (2 at 2.73 and 1 at 2.80 Å) [cuboctahedron]", "Zn3": "2 Pd at 2.63 Å, 3 Au (2 at 2.65 and 1 at 3.04 Å) and 7 Zn at 2.69 to 2.88 Å [cuboctahedron]"}, "shortest_distances_of_other_pairs_Å": {"Pd–Au": 3.73, "Pd–Pd": 3.74}, "lowest_mixture_of_other_formulas": [{"formula": "Au2Zn3", "space_group": "Cmcm", "share_of_atoms": 0.556, "formation_energy_eV_per_atom": -0.211, "structure_is_from": "Alexandria"}, {"formula": "PdZn3", "space_group": "I4/mmm", "share_of_atoms": 0.444, "formation_energy_eV_per_atom": -0.376, "structure_is_from": "the Materials Project"}], "energy_above_that_mixture_meV_per_atom": 8}, "structure": {"cell": {"a": 8.978, "b": 3.74, "c": 8.435, "beta": 110.86}, "sites": [["Pd", "2a", 0, 0, 0], ["Au", "4i", 0.3282, 0, 0.4232], ["Zn", "4i", -0.0024, 0, 0.6695], ["Zn", "4i", 0.3329, 0, 0.1037], ["Zn", "4i", 0.3404, 0, 0.7876]], "relaxed_in": "r²SCAN", "before_relaxation": {"source": "a calculated one from the Alexandria database", "space_group": "C2/m", "cell": {"a": 9.045, "b": 3.865, "c": 8.394, "beta": 110.26}, "sites": [["Pd", "2a", 0, 0, 0], ["Au", "4i", 0.328, 0, 0.4245], ["Zn", "4i", 0.0001, 0, 0.6697], ["Zn", "4i", 0.3319, 0, 0.1022], ["Zn", "4i", 0.3415, 0, 0.7855]]}}, "notes_on_the_results": {"notes": ["The relaxed crystal is itself among the listed phases, one from Alexandria.", "No lower state came from starting with parallel spins."]}, "run_times": {"relaxation_and_ground_state": ["The learned potential PET-MAD, first guess at the structure, which DFT may not use (9 atoms): 9 s on 4 vCPUs (Intel Xeon).", "r²SCAN single point, 4 runs (9 atoms): from 10 s (240 k-points, light settings) to 19 s (240 k-points, spin-polarised, light settings) on 4 vCPUs (AMD EPYC), summing to 58 s.", "r²SCAN single point (9 atoms, 675 k-points): 13 s on 16 vCPUs (AMD EPYC).", "r²SCAN relaxation, 2 runs (9 atoms): 19 s (288 k-points, 10 steps) and 29 s (675 k-points, 9 steps) on 16 vCPUs (AMD EPYC).", "r²SCAN single point with band energies (9 atoms, 384 k-points, bands at 482 k-points): 15 s on 16 vCPUs (AMD EPYC).", "r²SCAN single point with density of states (9 atoms, 144 k-points, 1,152-point k-mesh for the density of states): 8 s on 16 vCPUs (AMD EPYC).", "r²SCAN+SOC single point with density of states (9 atoms, 144 k-points, 1,152-point k-mesh for the density of states): 36 s on 16 vCPUs (AMD EPYC).", "Together these used 36 vCPU-minutes."]}}